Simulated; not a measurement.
{"formula": "La5Sn3Cl", "space_group": "P6_3/mcm", "property": "Mössbauer parameters", "of": {"nucleus": "119Sn"}, "method": {"name": "r²SCAN", "program": "dft", "known_error": "In our tests its isomer shifts missed 27 measured ones by 0.12 mm/s on average, and its splittings were typically a quarter off, and too large for tin(II)."}, "notes": ["The parameters are for atoms at rest. Velocities are for the γ ray of 23.87 keV. The splitting has the sign of eQVzz, for the excited level's tabulated quadrupole moment Q of −132 mb (Stone, IAEA, INDC(NDS)-0833, 2021).", "The hyperfine field rests on the calculated magnetic order, leaves out its orbital and dipolar parts, and isn't given as a value. At Sb in Pd₂MnSb it was 15% too large (Phys. Rev. C 13, OSTI 7362589).", "The isomer shift is against CaSnO₃ or SnO₂, from the density at the nucleus by a straight line that is fitted to the measured shifts of 27 sites. How well it ranks similar crystals hasn't been tested.", "Spin–orbit coupling is left out, which can move the gradients at and beside Sn. In our tests it moved some heavy elements' by next to nothing, and Bi's in Bi₂Se₃ by over half.", "The gradients are those of the magnetic state, whose order, uneven filling of the orbitals or slight distortion can give a site a gradient or an asymmetry that the structure's symmetry forbids.", "The remaining notes are on the crystal's structure and ground state.", "r²SCAN can give a metal moments that are too large, or that the real one lacks, and can choose the wrong order."], "structure": {"cell": {"a": 9.655, "c": 6.976}, "sites": [["La", "4d", "1/3", "2/3", 0], ["La", "6g", 0.2635, 0, 0.25], ["Sn", "6g", 0.6128, 0, 0.25], ["Cl", "2b", 0, 0, 0]], "relaxed_in": "r²SCAN", "starting_structure": "a measured one from the Crystallography Open Database"}, "values": {"sites": {"Sn": {"isomer_shift_mm_per_s": 1.87, "quadrupole_splitting_mm_per_s": -0.75, "Vzz_1e21_V_per_m2": 9.02, "asymmetry": 0.12, "Vzz_axis": "along c", "contact_hyperfine_field_T": null}}}, "ground_state": {"method": "r²SCAN", "program": "dft", "energy_above_hull_meV_per_atom": 0, "magnetic_order": "ferromagnetic"}, "notes_on_the_results": {"notes": ["At Sn the calculation gives a contact hyperfine field of −8.6 T, counted as positive along the crystal's net spin moment.", "By Löwdin's projections, Sn's valence shell holds 1.40 s and 3.17 p electrons, of which the p orbital along the axis of Vzz holds 1.02 electrons, and the two across it 1.08 each on average. These counts move charge from anions to cations, so they compare only between sites with like neighbours, and to about 0.03 electron. In our tests an imbalance of under 0.2 electron followed the gradient poorly. In a few test crystals an s electron was worth about +3.6 mm/s of shift, and a p electron −0.4."]}, "run_times": {"this_property": ["r²SCAN single point with electric field gradients, 2 runs (18 atoms, spin-polarised): 41 s (175 k-points) and 77 s (441 k-points) on 16 vCPUs (AMD EPYC).", "r²SCAN single point (18 atoms, 175 k-points, spin-polarised): 73 s on 16 vCPUs (AMD EPYC).", "Together these used 51 vCPU-minutes."]}}